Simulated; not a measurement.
{"formula": "BaCu4TiO(PO4)4", "space_group": "P42_12", "property": "magnetic ground state among collinear orders", "method": {"name": "r²SCAN", "program": "dft", "known_error": "On insulators without a U in our tests, it told rightly whether a magnet has a net moment or is an antiferromagnet in 124 of 135, missed measured ordered moments by 0.4 μB on average, and gave an order to 9 of 22 that really have none. Its competing phases and elements may have used one too. Put on one zero, their energies agreed within 0.13 meV per atom in nine of ten, but about one magnetic run in fifty ended in another state."}, "notes": ["The moments are spins alone, and a site's is that within a sphere whose radius is about 0.4 of its atom's shortest bond.", "A label such as O3 counts that element's sites, in the structure's order."], "caution": "Some of these results are doubtful; see the notes after them.", "structure": {"cell": {"a": 9.604, "c": 7.147}, "sites": [["Ba", "2a", 0, 0, 0], ["Cu", "8g", 0.0133, 0.2684, 0.4033], ["Ti", "2c", 0, 0.5, 0.9801], ["P", "8g", 0.1912, 0.7201, 0.7389], ["O", "2c", 0, 0.5, 0.2175], ["O", "8g", 0.1091, 0.6645, 0.9065], ["O", "8g", 0.123, 0.8379, 0.2698], ["O", "8g", 0.1346, 0.6512, 0.5545], ["O", "8g", 0.1543, 0.182, 0.2463]], "relaxed_in": "r²SCAN", "starting_structure": "a measured one from the Crystallography Open Database"}, "values": {"magnetic_order": "antiferromagnetic", "kind_of_order_is_decided_in_this_method": true, "net_moment_μB_per_formula_unit": 0.0, "site_moments_μB": {"Cu": [0.69, -0.69], "O3": [0.05, -0.05], "O5": [0.05, -0.05]}, "list_of_orders": [{"order": "spins opposed in all of the Cu–Cu pairs at 3.14 Å, none at 3.74 Å, all at 6.72 Å and all at 6.76 Å", "energy_meV_per_magnetic_atom": -6.6}, {"order": "the ground state's order (spins opposed in all of the Cu–Cu pairs at 3.14 Å, none at 3.74 Å, none at 6.72 Å and all at 6.76 Å)", "energy_meV_per_magnetic_atom": -6.6}, {"order": "spins opposed in 3/4 of the Cu–Cu pairs at 3.14 Å, 1/4 at 3.74 Å, 1/4 at 6.72 Å and 3/4 at 6.76 Å", "energy_meV_per_magnetic_atom": -5.1}, {"order": "spins opposed in all of the Cu–Cu pairs at 3.14 Å, all at 3.74 Å, none at 6.72 Å and none at 6.76 Å", "energy_meV_per_magnetic_atom": -4.7}, {"order": "parallel spins", "energy_meV_per_magnetic_atom": 0}]}, "measured": ["The measured magnetic order is antiferromagnetic, with k = (0, 0, 1/2), at 1.5 K, by neutron diffraction, on a powder (Kimura et al., Nature Communications, 2016).", "The measured ordered moment of its Cu atoms is 0.8 μB, on each Cu site, at 1.5 K, by neutron diffraction, on a powder (Kimura et al., Nature Communications, 2016).", "A real order can be non-collinear, or repeat over a longer distance than any of the few arrangements that are calculated.", "An ordered moment that is measured by neutrons includes the orbital part, and in an antiferromagnet is lowered by zero-point fluctuations of the spins, while a calculated one is the spin within a sphere."], "ground_state": {"method": "r²SCAN", "program": "dft", "energy_above_hull_meV_per_atom": 0}, "notes_on_the_results": {"notes": ["By their coarse meshes of k-points, the list's energies can be several meV off.", "Spins are opposed in all of the Cu–Cu pairs at 3.15 Å and in none at 3.73 Å.", "This is the lowest state found from 36 collinear starts. The list's distances and energies, per Cu, are from rougher runs with fewer k-points, on the structure relaxed from parallel spins. With the two compared states relaxed and with the full k-points, this state lies 7.0 meV per Cu below parallel spins. The list leaves out further states, from −4.7 up.", "Without a U, the gap in r²SCAN of a compound with moments on an open d shell can be several times too narrow."]}}